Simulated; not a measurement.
{"formula": "Sc2CoNiGa10", "space_group": "P4/mmm", "property": "electric field gradients and quadrupole couplings", "method": {"name": "r²SCAN", "program": "our DFT code", "known_error": "In our tests on 74 crystals, 83 quadrupole couplings of various elements lay typically 10% from the measured ones, and within 25% four times in five, though small ones can be far off."}, "notes": ["The gradients are for atoms at rest. Vzz is the tensor's principal value of largest size. A coupling is the size of eQVzz/h, for the isotope's tabulated quadrupole moment Q (Stone, IAEA, INDC(NDS)-0833, 2021). A site's number counts its element's sites in the structure's order.", "The gradient at Ni is less sure than the known error says. In our repeats of gradients over 0.3 × 10²¹ V/m² that passed our other checks, our DFT code's and VASP's sizes differed by over a quarter at 17 of 48 sites of Ni and 12 of 44 of Ir, against 4% of all others."], "caution": "Some of these results are doubtful; see the notes after them.", "values": {"sites": {"Sc": {"Vzz_1e21_V_per_m2": -0.66, "asymmetry": 0.0, "isotope": "45Sc", "quadrupole_coupling_size_MHz": 3.5, "highest_NQR_line_MHz": 0.75}, "Co": {"Vzz_1e21_V_per_m2": null}, "Ni": {"Vzz_1e21_V_per_m2": -0.75, "asymmetry": 0.0, "isotope": "61Ni", "quadrupole_coupling_size_MHz": 2.92, "highest_NQR_line_MHz": 1.46}, "Ga1": {"Vzz_1e21_V_per_m2": 4.7, "asymmetry": 0.0, "Vzz_axis": "along c", "isotope": "69Ga", "quadrupole_coupling_size_MHz": 19.4, "highest_NQR_line_MHz": 9.71}, "Ga2": {"Vzz_1e21_V_per_m2": 12.6, "asymmetry": 0.52, "Vzz_axis": "at right angles to c", "isotope": "69Ga", "quadrupole_coupling_size_MHz": 52.0, "highest_NQR_line_MHz": 27.2}, "Ga3": {"Vzz_1e21_V_per_m2": 10.4, "asymmetry": 0.43, "Vzz_axis": "at right angles to c", "isotope": "69Ga", "quadrupole_coupling_size_MHz": 43.1, "highest_NQR_line_MHz": 22.2}}}, "structure": {"cell": {"a": 4.118, "c": 13.074}, "sites": [["Sc", "2g", 0, 0, 0.2487], ["Co", "1a", 0, 0, 0], ["Ni", "1b", 0, 0, 0.5], ["Ga", "2h", 0.5, 0.5, 0.2509], ["Ga", "4i", 0, 0.5, 0.0982], ["Ga", "4i", 0, 0.5, 0.3998]], "relaxed_in": "r²SCAN", "starting_structure": "a guess, made by putting other elements into another crystal's structure, and relaxing or resizing it with learned potentials"}, "ground_state": {"method": "r²SCAN", "program": "our DFT code", "energy_above_hull_meV_per_atom": 0, "magnetic_order": "none"}, "notes_on_the_results": {"notes": ["In 10²¹ V/m², Vzz comes out as −0.08 (asymmetry 0.00) at Co. That isn't given as a value, since it changes much with the k-points.", "By Löwdin's projections, Ga1's p orbital along the axis of Vzz holds 0.66 electrons, and the two across it 0.78 each on average; Ga2's p orbital along the axis of Vzz holds 0.55 electrons, and the two across it 0.80 each on average; Ga3's p orbital along the axis of Vzz holds 0.57 electrons, and the two across it 0.80 each on average. These counts move charge from anions to cations, so they compare only between sites with like neighbours, and to about 0.03 electron. In our tests such counts followed large changes of a gradient, but not always those of about 10%.", "At Sc and Ni, a coarser mesh of k-points may change the gradient by up to a quarter, or by 0.04 × 10²¹ V/m² where it is small."]}, "run_times": {"this_property": ["Our DFT code, r²SCAN single point with electric field gradients (14 atoms, 864 k-points): 18 s on 16 vCPUs (AMD EPYC).", "Our DFT code, r²SCAN single point with electric field gradients (14 atoms, 392 k-points): 48 s on 4 vCPUs (AMD EPYC).", "Our DFT code, r²SCAN single point (14 atoms, 392 k-points): 61 s on 4 vCPUs (AMD EPYC).", "Together these used 12 vCPU-minutes."]}}